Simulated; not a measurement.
{"property": "XPS core-level shifts at a defect", "host": "α-quartz SiO₂", "formula": "SiO2", "space_group": "P3_221", "defect": "As on a site of Si next to Ge on a site of Si", "symbol": "As_Si–Ge_Si(+1)", "charge": 1, "series": ["Core-level shifts of Ge in α-quartz SiO₂", "Core-level shifts of As in α-quartz SiO₂", "Core-level shifts of the host's atoms around a guest on a site of Si next to Ge on a site of Si in α-quartz SiO₂"], "method": "Every value is calculated by DFT, and not measured, in the plane-wave PAW program VASP 6.6.1. The cell has 144 sites, on a lattice from r²SCAN in our DFT code, with one mean-value k-point, a cutoff of 410 eV, a finer grid for the density than usual and the PAW files As_GW, Ge_d_GW, O and Si_GW. The start is the lowest state of this charge in an earlier search of many sites, shapes and spins, in r²SCAN and HSE06. Its relaxation is in the meta-GGA r²SCAN, as a closed shell. That state's bonds, charges and core levels are used to choose at most three atoms, within 5.5 Å of the defect. On that structure, r²SCAN, the screened hybrid HSE06 and the GGA PBEsol give each one's binding energy as the difference of two total energies (ΔSCF), without and with a whole core hole. Its electron leaves the cell, the valence electrons relax, and the atoms and the other core electrons are held. The hole has no spin, and there is no spin–orbit coupling. Such an energy holds a constant of the PAW file, so only its shift is given, from a reference in the same supercell. Our own code aligns each cell with the perfect one by its far atoms' core levels, and takes out the potential of a charged defect's images, as Kumagai and Oba's point charges (Phys. Rev. B 89, 195205) in the crystal's calculated static permittivity. Bader charges are from critic2, with the smooth valence density summed in the whole density's basins, so they can differ from all-electron ones. The warm-ups start from neutral atoms' density, which in a charged cell draws a harmless warning from VASP's mixer (BRMIX).", "definitions": "A positive shift is to a higher binding energy. It's that between two peaks of one sample, with one Fermi level, in the limit of few defects. A defect that moves the Fermi level also moves all the peaks together, which isn't counted. A charged defect's own potential is counted, with no screening by free carriers or by a nearby defect of the other sign. The initial-state part is from the Kohn–Sham core level in the ground state, and the screening part is the rest, which is negative where the electrons screen the hole better than at the reference. The final state is the one that an SCF with a closed shell reached, and there are no satellites, widths or intensities. Few atoms lie beside a dilute defect, so a shift doesn't show that its peak could be seen. A small v is a vacancy.", "lab_check": "This method missed its lab check, whose mark was a mean miss of 25%. On 36 shifts of a host's atom with one or two known bonds changed, r²SCAN's mean miss was 0.63 eV, or 56% of the measured shifts' mean size (59% in HSE06 and 52% in PBEsol). Of the 34 that were measured at 0.3 eV or more, it gave 33 the right sign and 1 almost no shift, but it gave the smaller shift of Si–H in silicon the wrong sign. All are lines of O, C, Si, Ge or As, so no metal's line was checked, and none was measured at a lone defect in a bulk crystal. They are of the same bond at a surface, at an interface or in a film, where its strain, screening and charge differ. Our shift was too large in 13 of the 14 where our defect was charged (mostly O–H), and too small in 15 of the 22 where it was neutral. On 6 shifts between two forms of a guest, mostly in heavily doped or implanted samples, r²SCAN's mean miss was 2.55 eV (89%), with every sign right. Most of that miss is from two shifts in SiO₂ between forms of opposite charge, which it made about 2.5 times too large.", "known_error": "In our tests in r²SCAN, a cell about twice as large moved 35 shifts at 16 charged defects by a mean 0.02 eV (1.5% of their mean size) and at most 0.08, and 12 shifts at 6 neutral ones by a mean 0.04 eV (6%) and at most 0.15, at a deep defect in silicon. A cutoff of 600 eV with harder PAW files for the light elements moved 20 shifts by a mean 0.01 eV (0.7%). Like atoms' core levels in the perfect cells differ by up to 0.04 eV, and mostly by under 0.01, so a shift of under 0.1 eV means little. Searching 61 defects again, with three times the random moves, found a lower state at 7 of their 183 stable charges (4%).", "notes": ["This PAW file for As freezes the shallow 3d shell that holds the hole, which can put its shifts off, above all beside O or F. "], "lines": [{"line": "Ge 2p", "atom": "Ge1", "which": "the defect's own Ge", "neighbours_in_r²SCAN": "4 O at 1.72 to 1.80 Å", "Bader_charge_in_r²SCAN_e": 2.57, "against": "the line of Ge_Si(0) in the same crystal", "shift_eV": {"r²SCAN": 1.17, "HSE06": 1.18, "PBEsol": 1.13}, "agreement_between_methods": "The three methods agree on the sign. They span 0.05 eV, or 4% of their mean size.", "parts_in_r²SCAN_eV": {"initial_state": 1.23, "screening": -0.06}, "alignment_and_images_included_in_r²SCAN_eV": 0.72, "reference_sites_in_r²SCAN": [{"neighbours": "4 O at 1.73 to 1.74 Å", "Bader_charge_e": 2.58}]}, {"line": "As 3d", "atom": "As2", "which": "the defect's own As", "neighbours_in_r²SCAN": "4 O at 1.68 Å", "Bader_charge_in_r²SCAN_e": 2.83, "against": "the line of As_Si(+1) in the same crystal", "shift_eV": {"r²SCAN": -0.14, "HSE06": -0.14, "PBEsol": -0.13}, "agreement_between_methods": "The three methods agree on the sign. They span 0.01 eV, or 7% of their mean size.", "parts_in_r²SCAN_eV": {"initial_state": -0.11, "screening": -0.03}, "alignment_and_images_included_in_r²SCAN_eV": -0.03, "reference_sites_in_r²SCAN": [{"neighbours": "4 O at 1.68 Å", "Bader_charge_e": 2.85}]}, {"line": "O 1s", "atom": "O5", "which": "the O whose bonds the defect changes most, or one of several such, which is on or near a site of its own, 1.7 Å from the nearest part of the defect", "neighbours_in_r²SCAN": "1 As at 1.68 Å and 1 Ge at 1.80 Å", "Bader_charge_in_r²SCAN_e": -1.19, "against": "the line of O in the perfect crystal", "shift_eV": {"r²SCAN": 1.82, "HSE06": 1.9, "PBEsol": 1.75}, "agreement_between_methods": "The three methods agree on the sign. They span 0.15 eV, or 8% of their mean size.", "parts_in_r²SCAN_eV": {"initial_state": 2.63, "screening": -0.81}, "alignment_and_images_included_in_r²SCAN_eV": 0.72, "reference_sites_in_r²SCAN": [{"neighbours": "2 Si at 1.61 to 1.62 Å", "Bader_charge_e": -1.63}]}], "structure_in_r²SCAN": {"shape": "One Ge lies on a 4-fold site of Si, with 4 O at 1.72 to 1.80 Å. One As lies on a 4-fold site of Si, with 4 O at 1.68 Å. Those two atoms are 3.19 Å apart.", "largest_force_eV_per_Å": 0.02, "triplet_above_the_closed_shell_at_this_structure_and_k_point_eV": 5.43, "nearest_and_most_shifted_atoms": {"columns": "atom, x, y and z (Å from the defect's middle), Bader charge (e), and initial-state shift (eV; As 3d, Ge 2p, O 1s and Si 2p) from its own site in the perfect crystal, or for one of the defect's own atoms from its reference", "rows": ["Ge1 0.518 1.188 0.930 +2.57 +1.23", "As2 -0.517 -1.188 -0.930 +2.83 -0.11", "O3 1.045 -1.407 -1.499 -1.33 +2.50", "O4 -1.052 -2.676 -0.367 -1.33 +2.46", "O5 -0.591 -0.109 0.361 -1.19 +2.63", "O6 -1.469 -0.609 -2.195 -1.33 +2.49", "O7 -0.568 2.385 1.512 -1.43 +1.16", "O8 1.517 0.549 2.178 -1.44 +1.18", "O9 1.448 1.676 -0.442 -1.44 +1.26", "Si10 -0.521 3.468 2.733 +3.25 +0.63", "Si11 1.980 3.125 -0.976 +3.25 +0.71", "Si12 -2.017 -3.200 0.907 +3.25 +1.20", "Si13 -3.014 -0.897 -2.772 +3.25 +1.20", "Si14 1.999 -0.905 2.723 +3.26 +0.72", "Si15 2.019 -0.838 -2.745 +3.26 +1.22", "O16 0.982 3.614 3.293 -1.63 +0.66"]}, "references": {"As_Si(+1)": "One As lies on a 4-fold site of Si, with 4 O at 1.68 Å.", "Ge_Si(0)": "One Ge lies on a 4-fold site of Si, with 4 O at 1.73 to 1.74 Å."}, "primitive_cell_Å": ["4.9192 0.0000 0.0000", "-2.4596 4.2602 0.0000", "0.0000 0.0000 5.4160"], "supercell_matrix": [[-2, 1, 0], [-2, -3, 0], [2, 1, 2]], "nearest_image_Å": 13}, "run_times": ["r²SCAN relaxation in VASP, with core levels and a triplet's single point, 3 runs (144 atoms): 934 to 1,355 s each on 16 vCPUs (AMD EPYC).", "r²SCAN relaxation of the perfect cell in VASP, with core levels (144 atoms): 308 s on 16 vCPUs (AMD EPYC).", "r²SCAN single point in VASP, and its Bader charges in critic2, 4 runs (144 atoms): 246 to 444 s each on 16 vCPUs (AMD EPYC).", "r²SCAN single points without a core hole and with each, in VASP, from a semilocal warm-up, 4 runs (144 atoms): 367 to 802 s each on 16 vCPUs (AMD EPYC).", "HSE06 single point without a core hole, in VASP, from a semilocal warm-up, 4 runs (144 atoms): 564 to 738 s each on 16 vCPUs (AMD EPYC, Intel Xeon).", "HSE06 single point with a core hole, in VASP, from a semilocal warm-up, 6 runs (144 atoms): 528 to 984 s each on 16 vCPUs (AMD EPYC).", "PBEsol single points without a core hole and with each, in VASP, from a semilocal warm-up, 4 runs (144 atoms): 124 to 435 s each on 16 vCPUs (AMD EPYC).", "PBEsol single point without a core hole, in VASP, from a semilocal warm-up (144 atoms): 79 s on 16 vCPUs (Intel Xeon)."]}